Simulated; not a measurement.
{"formula": "LaRhPdSnSb", "space_group": "P4/nmm", "property": "relaxed structure and formation energy", "method": {"name": "r²SCAN", "program": "dft", "known_error": "On compounds other than oxides and halides in our tests, it missed measured formation enthalpies by 0.06 eV per atom and volumes by 1.6% on average. Its competing phases and elements may have used any of our builds. Put on one zero, their energies agreed within 0.13 meV per atom in nine of ten, but about one magnetic run in fifty ended in another state."}, "notes": ["A learned potential took the relaxation's first steps, and DFT finished it. No distortion of lower symmetry was looked for, except any that an order of spins or orbitals brings, so the crystal may be unstable against one.", "The values with spin–orbit coupling rest on a further run, with no atom moved. All the others leave it out.", "The hull is built from a list of measured and predicted phases of these elements, in the same method. Most of those were relaxed by a learned potential and then loosely by DFT, which in a few left the potential's cell as it was.", "In our tests the cohesive energies of 22 transition metals missed by 0.4 eV per atom on average, and a compound carries its elements' errors in proportion.", "The states at the Fermi level are averaged over about 0.1 eV.", "Our list of phases has no other structure of this formula, so none was compared.", "r²SCAN puts grey tin, the reference for Sn, about 0.1 eV per atom too far below white tin, the metal (against the real difference in Mehl et al., arXiv:2010.07168). So a metal's formation energy can be about 0.1 eV too high for each Sn atom, as our fit to measured intermetallics also finds, with a wide scatter. That changes its energy above the hull only where elemental Sn is a competing phase."], "values": {"formation_energy_eV_per_atom": -0.95, "energy_above_hull_meV_per_atom": 7, "cohesive_energy_eV_per_atom": 4.81, "band_gap_eV": 0.0, "states_at_fermi_level_per_eV_per_atom": 0.45, "unenhanced_sommerfeld_coefficient_mJ_per_K2_per_mol_of_atoms": 1.05, "density_g_per_cm3": 8.79, "volume_Å3_per_atom": 22.23, "magnetic_order": "none", "formation_energy_with_spin_orbit_eV_per_atom": -0.945, "band_gap_with_spin_orbit_eV": 0.0, "states_at_fermi_level_with_spin_orbit_per_eV_per_atom": 0.45, "dimensions_of_bonding": 3, "is_polar": false, "nearest_neighbours_Å": {"Rh–Sb": 2.55, "Rh–Sn": 2.64, "Pd–Sb": 2.7, "La–Sb": 3.43}, "neighbours": {"La": "4 Sb at 3.43 Å, 4 Pd at 3.47 Å, 4 Rh at 3.52 Å and 4 Sn at 3.56 Å [1 more Sb at 4.06 Å]", "Rh": "1 Sb at 2.55 Å, 4 Sn at 2.64 Å and 4 La at 3.52 Å", "Pd": "4 Sb at 2.70 Å, 4 Pd at 3.23 Å and 4 La at 3.47 Å", "Sn": "4 Rh at 2.64 Å, 4 Sn at 3.23 Å and 4 La at 3.56 Å [distorted cuboctahedron]", "Sb": "1 Rh at 2.55 Å, 4 Pd at 2.70 Å and 4 La at 3.43 Å [1 more La at 4.06 Å]"}, "lowest_mixture_of_other_formulas": [{"formula": "LaPdSb", "space_group": "P6_3/mmc", "share_of_atoms": 0.6, "formation_energy_eV_per_atom": -1.268, "structure_is_from": "the Materials Project"}, {"formula": "RhSn", "space_group": "Pnma", "share_of_atoms": 0.4, "formation_energy_eV_per_atom": -0.488, "structure_is_by_analogy": true}], "energy_above_that_mixture_meV_per_atom": 7}, "structure": {"origin_choice": 2, "cell": {"a": 4.565, "c": 10.671}, "sites": [["La", "2c", 0.25, 0.25, 0.2443], ["Rh", "2c", 0.25, 0.25, 0.6249], ["Pd", "2a", 0.75, 0.25, 0], ["Sn", "2b", 0.75, 0.25, 0.5], ["Sb", "2c", 0.25, 0.25, 0.8641]], "relaxed_in": "r²SCAN", "before_relaxation": {"source": "a calculated one from the Open Quantum Materials Database", "space_group": "P4/nmm", "origin_choice": 2, "cell": {"a": 4.589, "c": 10.664}, "sites": [["La", "2c", 0.25, 0.25, 0.2452], ["Rh", "2c", 0.25, 0.25, 0.6255], ["Pd", "2a", 0.75, 0.25, 0], ["Sn", "2b", 0.75, 0.25, 0.5], ["Sb", "2c", 0.25, 0.25, 0.8649]]}}, "notes_on_the_results": {"notes": ["The formation energy is relative to double hcp La, fcc Rh, fcc Pd (ferromagnetic in r²SCAN, unlike the real metal; the moments lower that metal by about 10 meV per Pd atom), grey Sn and rhombohedral Sb.", "The RhSn in the mixture lies 27 meV per atom below a measured form, which is in space group P2_13 (COD 1538742).", "No lower state came from starting with parallel or opposed spins."]}, "run_times": {"relaxation_and_ground_state": ["The learned potential PET-MAD, first guess at the structure, which DFT may not use (10 atoms): 13 s on 4 vCPUs (AMD EPYC).", "r²SCAN single point, 9 runs: from 15 s (10 atoms, 144 k-points, light settings) to 37 s (20 atoms, 72 k-points, spin-polarised, light settings) on 4 vCPUs (AMD EPYC), summing to 3.6 min.", "r²SCAN single point, 2 runs (20 atoms, 72 k-points, spin-polarised, light settings): 18 to 20 s each on 16 vCPUs (AMD EPYC).", "r²SCAN relaxation (10 atoms, 192 k-points, 5 steps): 11 s on 16 vCPUs (AMD EPYC).", "r²SCAN single point with band energies (10 atoms, 196 k-points, bands at 121 k-points): 12 s on 16 vCPUs (AMD EPYC).", "r²SCAN single point with density of states (10 atoms, 147 k-points, 1,176-point k-mesh for the density of states): 8 s on 16 vCPUs (AMD EPYC).", "r²SCAN+SOC single point with density of states (10 atoms, 147 k-points, 1,176-point k-mesh for the density of states): 28 s on 16 vCPUs (AMD EPYC).", "Together these used 41 vCPU-minutes."]}}